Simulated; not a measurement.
{"fragment": "SiH2I", "formula": "SiH2I", "face": "tetragonal MoSi₂(112)", "about": "Part of a network of reactions for the thermal atomic layer deposition of MoSi2 on itself. The slab was cut from the crystal at rev-vdW-DF2's lattice (a = 3.215, c = 7.867 Å), and is 8.3 Å thick, with its lowest 57% of atoms held and Si outermost. In rev-vdW-DF2 it had the lowest surface energy of 19 endings of 9 low-index faces that aren't polar, each in its smallest cell, at chemical potentials midway between those of the film's equilibria with its two neighbouring solids. In rev-vdW-DF2's tests of this slab with Cl, CO and an adatom, a finer k-mesh than the energies' moved an energy of adsorption by up to 0.02 eV (1.8%), a wider cell (where the site was the same) by 0.03 eV (2.3%), and more held layers by 0.09 eV (7.4%), where the percentages are of those energies' mean size. Its outer atoms shift off their symmetric places, in patterns that lie within 0.02 eV a cell of one another. The film is taken to be this form of the crystal, though it may grow in another, or be amorphous.", "method": "Plane-wave PAW DFT. rev-vdW-DF2 made the structures and vibrations, from starts that learned potentials proposed, and r²SCAN+rVV10, optB88-vdW and RPBE are single points on those structures. optB88-vdW is close kin to rev-vdW-DF2, so their agreement shows little, and RPBE has no dispersion, so it binds large fragments too weakly. A star marks what is adsorbed. Each fragment is alone in its cell on a clean face, where a film that grows is crowded and rough. Energies are electronic, with no zero-point energy unless they say so. The slab is Mo24Si60, with its lowest 48 atoms held, in a cell of 1.24 nm² by 25 Å, with a dipole correction. Its k-mesh is 2×2 shifted for structures and 3×3 for energies, which are extrapolated from a Gaussian smearing of 0.2 eV. Each energy had a search for lower electronic states. rev-vdW-DF2's also tested for a magnet, and the other methods have spin only where it found one. Free molecules and solids were relaxed in rev-vdW-DF2 too, in cells and meshes of their own, and each method has one cutoff for them and the slab. Atoms count as bonded within 1.22 times the sum of their covalent radii plus 0.1 Å, and hollows of different stacking aren't told apart. Wavenumbers are with the slab held still, so by the reduced mass the stretch of a bond to one of its atoms is too low, by up to about half where that atom is much the lighter.", "search": "The learned potential PET-MAD relaxed 40 starts, which were made by docking it at random sites. It then tried 16 changes to the lowest. Another learned potential relaxed 96 more starts. DFT relaxed 5 of the proposed structures.", "known_errors": ["Against 9 binding energies of H, O and small molecules on Ru, Rh and Ir, derived from measurements, the mean absolute error was 0.33 eV (29% of the mean size) in rev-vdW-DF2, 0.49 (43%) in r²SCAN+rVV10, 0.33 (29%) in optB88-vdW and 0.29 (25%) in RPBE. In rev-vdW-DF2, all of them were too strong. RPBE's error is mostly that of NH₃ and two alkanes, which it binds too weakly or not at all. In rev-vdW-DF2, 7 differences between them of over 0.2 eV (0.61 on average) were 25% off, and 100% had the right sign. So rev-vdW-DF2 missed our pass mark (0.2 eV and 25%, with differences under 50% off and 85% right in sign). Trends between faces are barely tested. No measured case had a halogen, a precursor or a large ligand, or was on Mo or a compound.", "A random 75 early fragments were searched again, about three times as hard and from another seed. In rev-vdW-DF2 that found a state over 0.1 eV lower (3% of a mean formation energy) in 6 of them, by at most 0.8 eV. The larger ones among them had had about 50 to 65 starts on PET-MAD, where later ones have 112."], "first_starts_that_became_something_else_on_PET-MAD": {"SiH2* + I*": 12, "SiHI* + H*": 3}, "formation_energy_eV": {"reaction": "SiH4(g) + HI(g) → SiH2I* + 1.5 H2(g)", "rev-vdW-DF2": -1.71, "r²SCAN+rVV10": -1.82, "optB88-vdW": -1.77, "RPBE": -1.13, "range": "0.69 eV, 43% of their mean size (0.11 eV without RPBE)", "signs": "agree"}, "in_rev-vdW-DF2": {"bonded": "Si to 1 Si", "bonds_to_the_slab_Å": {"Si1–Si(s)": [2.35]}, "own_bonds_Å": {"Si1–H2": 1.5, "Si1–H3": 1.5, "Si1–I4": 2.49}, "bader_charge_e": -0.09, "bader_charges_e": {"Si1": 1.69, "H2": -0.63, "H3": -0.63, "I4": -0.52}, "work_function_eV": {"clean": 4.58, "with_it": 4.71}, "largest_move_of_a_slab_atom_Å": 0.12, "wavenumbers_cm-1": "10 25 55 60 272 334 421 594 689 887 2120 2142", "structure_Å": "Si1 0.00 0.00 2.46; H2 -0.89 -0.98 3.14; H3 1.37 -0.08 3.04; I4 -0.87 2.27 3.02; Si(s) 0.04 -0.16 0.11"}, "run_times": ["a search for a fragment's poses with the learned potential PET-MAD (88 atoms): 178 s on 16 vCPUs (AMD EPYC).", "relaxations with a learned potential, and not DFT (88 atoms): 9 s on one shared H100.", "rev-vdW-DF2 relaxation of a slab, 6 runs (84 to 88 atoms): 23 to 213 s each on 16 vCPUs (AMD EPYC).", "rev-vdW-DF2 single point on a slab, with a search for lower electronic states, 3 runs (84 to 88 atoms): 16 to 273 s each on 16 vCPUs (AMD EPYC).", "r²SCAN+rVV10 single point on a slab, with a search for lower electronic states, 2 runs (84 to 88 atoms): 92 to 212 s each on 16 vCPUs (AMD EPYC).", "optB88-vdW single point on a slab, with a search for lower electronic states, 2 runs (84 to 88 atoms): 29 to 47 s each on 16 vCPUs (AMD EPYC).", "RPBE single point on a slab, with a search for lower electronic states, 2 runs (84 to 88 atoms): 41 to 47 s each on 16 vCPUs (AMD EPYC).", "rev-vdW-DF2 force constants of an adsorbate by finite differences in the DFT code (88 atoms): 353 s on 16 vCPUs (AMD EPYC)."]}